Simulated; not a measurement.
{"formula": "Nb3C2", "space_group": "R-3c", "property": "electric field gradients and quadrupole couplings", "method": {"name": "r²SCAN", "program": "dft", "known_error": "In our tests on 74 crystals, 83 quadrupole couplings of various elements lay typically 10% from the measured ones, and within 25% four times in five, though small ones can be far off."}, "notes": ["The gradients are for atoms at rest. Vzz is the tensor's principal value of largest size. A coupling is the size of eQVzz/h, for the isotope's tabulated quadrupole moment Q (Stone, IAEA, INDC(NDS)-0833, 2021)."], "caution": "Some of these results are doubtful; see the notes after them.", "structure": {"cell": {"a": 5.474, "c": 15.044}, "sites": [["Nb", "18e", 0.3245, 0, 0.25], ["C", "12c", 0, 0, 0.159]], "relaxed_in": "r²SCAN", "starting_structure": "a calculated one from the Alexandria database"}, "values": {"sites": {"Nb": {"Vzz_1e21_V_per_m2": 8.29, "asymmetry": 0.8, "Vzz_axis": "at 80° to its shortest bond (to C)", "isotope": "93Nb", "quadrupole_coupling_size_MHz": 64.1, "highest_NQR_line_MHz": 10.1}, "C": {"Vzz_1e21_V_per_m2": 0.33, "asymmetry": 0.0}}}, "ground_state": {"method": "r²SCAN", "program": "dft", "energy_above_hull_meV_per_atom": 41, "magnetic_order": "none"}, "notes_on_the_results": {"notes": ["By Löwdin's projections, Nb's d orbitals hold 4.06 electrons, and dxy + dx²−y² − (dxz + dyz)/2 − dz² is −0.09, with z along the axis of Vzz. These counts move charge from anions to cations, so they compare only between sites with like neighbours, and to about 0.03 electron. A positive imbalance makes Vzz more positive, but uneven p orbitals, which aren't counted, often outweigh it.", "At C, a coarser mesh of k-points may change the gradient by up to a quarter, or by 0.04 × 10²¹ V/m² where it is small.", "Where the asymmetry is near 1, Vzz's sign and axis say little.", "The remaining notes are on the crystal's structure and ground state.", "Another structure of this formula, one from Alexandria in space group Fddd, lies 20 meV per atom below the crystal."]}, "run_times": {"this_property": ["r²SCAN single point with electric field gradients, 2 runs (10 atoms): 7 s (12×12×12 k-mesh) and 11 s (15×15×15 k-mesh) on 16 vCPUs (AMD EPYC).", "r²SCAN single point (10 atoms, 9×9×9 k-mesh): 16 s on 4 vCPUs (AMD EPYC).", "Together these used 5.9 vCPU-minutes."]}}